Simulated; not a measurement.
{"formula": "C15H15F2N3O4S", "space_group": "P-1", "property": "Bader charges", "method": {"name": "r²SCAN+rVV10, with Bader's analysis of the density", "program": "our DFT code", "known_error": "In our tests on over 100 crystals, our DFT code's and VASP's mean charges of an element differed by 0.01 e in the median, and by about 0.3 e at most, in perchlorates, where our DFT code's match a calculation with all the electrons."}, "notes": ["Sites are numbered by element in the order of the structure's list, and are given only where an element's atoms differ by 0.05 e or more.", "A Bader charge is not an oxidation state: in a salt it's usually smaller, and in an alloy it also counts how the atoms share the space.", "Our own script averages the atoms' charges, and gives any maximum of the density on a bond between two like atoms of a non-metal or metalloid to those atoms.", "The remaining notes are on the crystal's structure and ground state.", "In a crystal of molecules, the gap in r²SCAN+rVV10 was typically 35 to 45% narrower than by G₀W₀ in our tests."], "values": {"mean_charges_e": {"C": 0.26, "H": 0.15, "O": -0.92, "N": -0.79, "S": 1.28, "F": -0.7}, "charges_of_unlike_sites_e": {"C1": 0.49, "C2": -0.21, "C3": 0.03, "C4": 0.06, "C5": 0.44, "C6": 0.48, "C7": 0.04, "C8": 1.99, "C9": 0.01, "C10": 0.44, "C11": 0.02, "C12": 0.0, "C13": -0.23, "C14": 0.27, "C15": 0.01, "H1": 0.08, "H2": 0.09, "H3": 0.1, "H4": 0.1, "H5": 0.08, "H6": 0.5, "H7": 0.51, "H8": 0.08, "H9": 0.12, "H10": 0.11, "H11": 0.11, "H12": 0.08, "H13": 0.1, "H14": 0.11, "H15": 0.13, "O1": -1.36, "O2": -1.26, "O3": -0.54, "O4": -0.51, "N1": -1.33, "N2": -1.34, "N3": 0.3}, "mean_basin_volumes_Å3": {"C": 9.6, "H": 5.8, "O": 17.3, "N": 11.6, "S": 17.9, "F": 14.9}}, "structure": {"cell": {"a": 8.926, "b": 9.444, "c": 10.515, "alpha": 69.98, "beta": 79.38, "gamma": 69.26}, "sites": [["C", "2i", 0.0875, 0.2443, 0.4813], ["C", "2i", 0.1051, 0.8046, 0.1377], ["C", "2i", 0.1049, 0.3216, 0.3445], ["C", "2i", 0.1312, 0.0809, 0.5361], ["C", "2i", 0.1708, 0.2303, 0.255], ["C", "2i", 0.1926, 0.9967, 0.4435], ["C", "2i", 0.2145, 0.0646, 0.3054], ["C", "2i", 0.2297, 0.2514, 0.0118], ["C", "2i", 0.2834, 0.4847, 0.6545], ["C", "2i", 0.2964, 0.3453, 0.7644], ["C", "2i", 0.3307, 0.4773, 0.5243], ["C", "2i", 0.3624, 0.1966, 0.7406], ["C", "2i", 0.3883, 0.7446, 0.9889], ["C", "2i", 0.396, 0.3289, 0.5028], ["C", "2i", 0.4128, 0.1894, 0.6101], ["H", "2i", 0.022, 0.1842, 0.8516], ["H", "2i", 0.0698, 0.45, 0.3087], ["H", "2i", 0.1171, 0.023, 0.6438], ["H", "2i", 0.1202, 0.9116, 0.1439], ["H", "2i", 0.1723, 0.6983, 0.2124], ["H", "2i", 0.179, 0.4301, 0.0957], ["H", "2i", 0.2183, 0.4788, 0.8955], ["H", "2i", 0.2342, 0.5988, 0.6735], ["H", "2i", 0.2683, -0.009, 0.2398], ["H", "2i", 0.3193, 0.5841, 0.4396], ["H", "2i", 0.374, 0.089, 0.824], ["H", "2i", 0.4008, 0.8459, 0.0087], ["H", "2i", 0.4271, 0.6362, 0.0726], ["H", "2i", 0.4525, 0.7307, 0.893], ["H", "2i", 0.4637, 0.0758, 0.5909], ["O", "2i", 0.1584, 0.6341, 0.9731], ["O", "2i", 0.2452, 0.1141, 0.0208], ["O", "2i", 0.4201, 0.4446, 0.2722], ["O", "2i", 0.4843, 0.8116, 0.6494], ["N", "2i", 0.1952, 0.3114, 0.1192], ["N", "2i", 0.2448, 0.366, 0.8905], ["N", "2i", 0.447, 0.3198, 0.3676], ["S", "2i", 0.1794, 0.7872, 0.9717], ["F", "2i", 0.025, 0.3326, 0.5667], ["F", "2i", 0.2341, 0.837, 0.4906]], "relaxed_in": "r²SCAN+rVV10", "starting_structure": "a measured one from the Crystallography Open Database"}, "ground_state": {"method": "r²SCAN+rVV10", "program": "our DFT code", "energy_above_hull_meV_per_atom": 330, "magnetic_order": "none"}, "run_times": {"this_property": ["Our DFT code, r²SCAN+rVV10 single point with Bader charges (80 atoms, 60 k-points): 47 s on 16 vCPUs (Intel Xeon)."]}}